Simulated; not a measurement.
{"formula": "Cu6OF11", "space_group": "P1", "property": "Bader charges", "method": {"name": "r²SCAN, with Bader's analysis of the density", "program": "our DFT code", "known_error": "In our tests on over 100 crystals, our DFT code's and VASP's mean charges of an element differed by 0.01 e in the median, and by about 0.3 e at most, in perchlorates, where our DFT code's match a calculation with all the electrons."}, "notes": ["Sites are numbered by element in the order of the structure's list, and are given only where an element's atoms differ by 0.05 e or more.", "A Bader charge is not an oxidation state: in a salt it's usually smaller, and in an alloy it also counts how the atoms share the space.", "Our own script averages the atoms' charges, and gives any maximum of the density on a bond between two like atoms of a non-metal or metalloid to those atoms.", "The remaining notes are on the crystal's structure and ground state.", "r²SCAN can choose the wrong magnetic order, or give one to a crystal that really has none."], "caution": "The crystal's structure or ground state is in some doubt; see the notes after the results.", "values": {"mean_charges_e": {"Cu": 1.45, "O": -0.91, "F": -0.71}, "charges_of_unlike_sites_e": {"Cu1": 1.43, "Cu2": 1.43, "Cu3": 1.43, "Cu4": 1.57, "Cu5": 1.4, "Cu6": 1.42}, "mean_basin_volumes_Å3": {"Cu": 8.9, "O": 12.6, "F": 12.3}}, "structure": {"cell": {"a": 4.557, "b": 5.549, "c": 8.007, "alpha": 90.3, "beta": 83.89, "gamma": 92.67}, "sites": [["Cu", "1a", 0, 0, 0], ["Cu", "1a", -0.01, 0.344, 0.6718], ["Cu", "1a", 0.4884, 0.5059, 0.0112], ["Cu", "1a", 0.5108, 0.1524, 0.3444], ["Cu", "1a", 0.5131, 0.8369, 0.6567], ["Cu", "1a", 0.9811, 0.683, 0.3424], ["O", "1a", 0.7117, 0.8891, 0.4452], ["F", "1a", 0.2236, 0.9509, 0.2479], ["F", "1a", 0.2064, 0.2933, 0.9226], ["F", "1a", 0.2007, 0.6276, 0.5819], ["F", "1a", 0.2818, 0.4724, 0.2353], ["F", "1a", 0.2734, 0.1552, 0.5528], ["F", "1a", 0.2909, 0.8168, 0.8809], ["F", "1a", 0.716, 0.1873, 0.1257], ["F", "1a", 0.7006, 0.5306, 0.7896], ["F", "1a", 0.7896, 0.7128, 0.0885], ["F", "1a", 0.7649, 0.3988, 0.4281], ["F", "1a", 0.7857, 0.0579, 0.76]], "relaxed_in": "r²SCAN", "starting_structure": "a calculated one from the Alexandria database"}, "ground_state": {"method": "r²SCAN", "program": "our DFT code", "energy_above_hull_meV_per_atom": 41, "magnetic_order": "ferrimagnetic"}, "notes_on_the_results": {"notes": ["The remaining notes are on the crystal's structure and ground state.", "Against the structure on which the magnetic orders were first compared, the lowest one's relaxation shifts atoms by up to 0.12 Å.", "Without a U, the gap in r²SCAN of a compound with moments on an open d shell can be several times too narrow."]}, "run_times": {"this_property": ["Our DFT code, r²SCAN single point with Bader charges (18 atoms, 192 k-points, spin-polarised): 3.0 min on 16 vCPUs (Intel Xeon)."]}}